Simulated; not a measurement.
{"subject": "Segregation of Ni to the coincidence interface of Rh(111) with O-terminated α-quartz SiO2(0001)", "series": ["Guests at the coincidence interface of Rh(111) with O-terminated α-quartz SiO2(0001), in which the guest changes", "Ni at the interfaces of Rh (fcc), in which the other material or the faces that meet changes"], "method": "Plane-wave PAW r²SCAN, at a cutoff of 540 eV, with no spin–orbit coupling, zero-point energy or entropy. The periodic cell has 160 sites and one guest for every 0.81 nm² of the interface, 9.7 Å from its images. Its size is fixed, and its second interface, whose atoms are held, is 14.8 Å away across the Rh. The learned potential PET-MAD proposed forms at the interface from 41 starts. r²SCAN relaxed 8 of those forms, mostly the likeliest to be lowest. The perfect crystal, in a cell of 108 sites, was searched likewise. The starts had the guest both on sites and in holes, and an atom that it replaces goes to the perfect crystal. One of the starts at the interface came from no potential, and had the guest on the wire's outermost site. A guest beside a vacancy wasn't tried, and a large one may lie lower there. Nor was it tried on the sites of the SiO2 or inside that, where it may lie lower. Relaxations ran to 0.015 eV/Å, looser than the program's default, on 6 k-points with a Gaussian smearing of 0.25 eV. Each energy is a single point on 28 k-points, at a smearing of 0.15 eV, with a search for lower electronic states, extrapolated to no smearing. In those the program solves a few k-points and interpolates to the rest, which isn't its default, and the search's trials take a coarser mesh. The other cells' meshes are about as dense. The other methods are such single points on r²SCAN's lowest structures, scaled to their own volume of Rh: PBEsol (510 eV, lengths × 0.9943) and RPBE (510 eV, lengths × 1.0142). Neighbours are an element's atoms up to 1.25 times as far as its nearest. A segregation energy is a form's energy less that of the guest's lowest form in the perfect crystal, so a negative one means that the interface binds it. Whether the guest would dissolve or precipitate isn't tested.", "known_errors": "In our tests on 6 cases at interfaces, twice the area moved the lowest segregation energy by 0.04 eV on average (8% of the mean size, and at most 0.11 eV), and the change in the work of separation by 0.07 eV on average (8% of the mean size, and at most 0.18 eV). Harder searches on other potentials found a form over 0.05 eV lower, in the bulk or at the interface, in none of 20 random cases, and on the faces in 4 of 20. None of those tests had a compound wire or SiO2. ", "lab_check": "Too few measurements could be compared to pass or fail our segregation energies at interfaces. Against the only one, a loosely measured enthalpy at Al's interface with Al₂O₃, r²SCAN bound the guest too weakly, by 57% of the measured size.", "clean_interface": {"method": "r²SCAN", "surface_cells_of_wire_and_partner": [13, 4], "angle_between_their_shortest_lattice_vectors_deg": 13.9, "wire_strain_percent": 0, "partner_principal_strains_percent": [-1.5, -1.5], "wire_thickness_A": 14.8, "partner_thickness_A": 11.1, "wire_atoms_in_a_full_layer": 13, "wire_atoms_added_at_the_interface": 1, "wires_outer_layers": [{"atoms": 1, "spacing_from_the_partners_first_layer_A": -0.61}, {"atoms": 13, "spacing_from_the_partners_first_layer_A": 1.71}], "pairs_across_the_interface": {"Rh-O": {"shortest_A": 1.97, "within_2.5_A": {"pairs_per_nm2": 20.9, "mean_A": 2.13}}, "Rh-Si": {"shortest_A": 2.73, "within_3.04_A": {"pairs_per_nm2": 3.7, "mean_A": 2.9}}}, "parted_face": "The faces keep the interface's own arrangement or number of atoms, so they aren't both perfect.", "work_of_adhesion_against_a_perfect_face_J_m2": 3.69, "work_of_parting_one_layer_within_the_wire_J_m2": 4.72, "bonds_that_the_partners_bare_face_formed_A": {"O-O": [1.61, 1.61, 1.61, 1.61]}, "found_by": "learned potentials' searches over translations and the number of the wire's atoms, with the lowest forms relaxed in r²SCAN. The orientation and termination were chosen, and the interface was kept sharp."}, "in_the_perfect_crystal": [{"form": "in place of Rh", "r²SCAN": {"site_without_the_guest": {"neighbours": "12 Rh at a mean 2.69 Å", "Voronoi_volume_A3": 13.7}, "guest_to_neighbours_A": {"Rh": [2.67, 2.67, 2.67, 2.67, 2.67, 2.67, 2.67, 2.67, 2.67, 2.67, 2.67, 2.67]}, "guest_Voronoi_volume_A3": 13.4, "largest_move_of_the_host_A": 0.02, "guest_Bader_charge_e": 0.26, "guest_Hirshfeld_moment_muB": 0.87}, "PBEsol": {"guest_Hirshfeld_moment_muB": 0.0}, "RPBE": {"guest_Hirshfeld_moment_muB": 0.0}}], "at_the_interface": [{"form": "in place of Rh, 1.4 Å from the plane, towards the SiO2", "such_places_per_nm2": 1.23, "r²SCAN": {"site_without_the_guest": {"neighbours": "4 O at a mean 2.05 Å and 1 Rh at a mean 2.46 Å", "Voronoi_volume_A3": 12.4}, "guest_to_neighbours_A": {"O": [1.92, 1.97, 2.02, 2.07], "Rh": [2.42]}, "guest_Voronoi_volume_A3": 11.8, "largest_move_of_the_host_A": 0.17, "guest_Bader_charge_e": 1.06, "guest_Hirshfeld_moment_muB": 1.25, "segregation_energy_eV": -1.14}, "PBEsol": {"guest_Hirshfeld_moment_muB": 0.85}, "RPBE": {"guest_Hirshfeld_moment_muB": 0.99}}, {"form": "in place of Rh, 0.7 Å from the plane (the tightest site)", "such_places_per_nm2": 1.23, "r²SCAN": {"site_without_the_guest": {"neighbours": "2 O at a mean 2.09 Å and 9 Rh at a mean 2.76 Å", "Voronoi_volume_A3": 13.0}, "guest_to_neighbours_A": {"O": [1.95, 1.97], "Rh": [2.67, 2.69, 2.73, 2.77, 2.79, 2.8, 2.87, 2.88, 2.9]}, "guest_Voronoi_volume_A3": 12.7, "largest_move_of_the_host_A": 0.07, "guest_Bader_charge_e": 0.73, "guest_Hirshfeld_moment_muB": 1.26, "segregation_energy_eV": -0.5}}, {"form": "in place of Rh, 1.0 Å from the plane", "such_places_per_nm2": 1.23, "r²SCAN": {"site_without_the_guest": {"neighbours": "1 O at a mean 2.17 Å and 9 Rh at a mean 2.66 Å", "Voronoi_volume_A3": 13.6}, "guest_to_neighbours_A": {"O": [2.03], "Rh": [2.58, 2.61, 2.61, 2.61, 2.64, 2.67, 2.68, 2.72, 2.79]}, "guest_Voronoi_volume_A3": 13.2, "largest_move_of_the_host_A": 0.11, "guest_Bader_charge_e": 0.46, "guest_Hirshfeld_moment_muB": 1.01, "segregation_energy_eV": -0.48}}, {"form": "in place of Rh, 1.0 Å from the plane", "such_places_per_nm2": 1.23, "r²SCAN": {"site_without_the_guest": {"neighbours": "2 O at a mean 2.42 Å and 9 Rh at a mean 2.67 Å", "Voronoi_volume_A3": 13.4}, "guest_to_neighbours_A": {"O": [2.0], "Rh": [2.61, 2.62, 2.65, 2.66, 2.68, 2.69, 2.69, 2.7, 2.71]}, "guest_Voronoi_volume_A3": 12.9, "largest_move_of_the_host_A": 0.14, "guest_Bader_charge_e": 0.53, "guest_Hirshfeld_moment_muB": 1.04, "segregation_energy_eV": -0.47}}, {"form": "in place of Rh, 1.0 Å from the plane", "such_places_per_nm2": 1.23, "r²SCAN": {"site_without_the_guest": {"neighbours": "1 O at a mean 2.04 Å and 9 Rh at a mean 2.65 Å", "Voronoi_volume_A3": 13.3}, "guest_to_neighbours_A": {"O": [1.9], "Rh": [2.55, 2.59, 2.6, 2.62, 2.63, 2.67, 2.67, 2.7, 2.72]}, "guest_Voronoi_volume_A3": 12.8, "largest_move_of_the_host_A": 0.16, "guest_Bader_charge_e": 0.46, "guest_Hirshfeld_moment_muB": 0.81, "segregation_energy_eV": -0.42}}, {"form": "in place of Rh, 0.9 Å from the plane", "such_places_per_nm2": 1.23, "r²SCAN": {"site_without_the_guest": {"neighbours": "1 O at a mean 2.01 Å and 9 Rh at a mean 2.67 Å", "Voronoi_volume_A3": 13.8}, "guest_to_neighbours_A": {"O": [1.89], "Rh": [2.56, 2.59, 2.61, 2.63, 2.66, 2.7, 2.7, 2.76, 2.76]}, "guest_Voronoi_volume_A3": 13.3, "largest_move_of_the_host_A": 0.12, "guest_Bader_charge_e": 0.51, "guest_Hirshfeld_moment_muB": 0.97, "segregation_energy_eV": -0.34}}, {"form": "in place of Rh, 0.9 Å from the plane (the roomiest site)", "such_places_per_nm2": 1.23, "r²SCAN": {"site_without_the_guest": {"neighbours": "1 O at a mean 2.27 Å and 9 Rh at a mean 2.69 Å", "Voronoi_volume_A3": 14.9}, "guest_to_neighbours_A": {"O": [2.07], "Rh": [2.58, 2.62, 2.67, 2.68, 2.69, 2.74, 2.74, 2.76, 2.79]}, "guest_Voronoi_volume_A3": 14.4, "largest_move_of_the_host_A": 0.15, "guest_Bader_charge_e": 0.49, "guest_Hirshfeld_moment_muB": 1.04, "segregation_energy_eV": -0.26}}], "lowest_form": {"segregation_energy_eV": {"r²SCAN": -1.14, "PBEsol": -0.79, "RPBE": -0.86}, "agreement": "The methods agree on the sign. In r²SCAN, PBEsol and RPBE the interface binds the guest. They span 0.35 eV, or 31% of the largest."}, "cohesion": {"method": "The cell is parted between its two materials by 13 Å of vacuum, with a dipole correction, and relaxed. The change in the work of separation is the guest's energy on the faces less that in its lowest form at the interface (Rice and Wang's measure), so a positive one strengthens it and a negative one embrittles it. This is ideal brittle parting, with no plasticity, and it matters only as far as the guest gathers there. r²SCAN relaxed 3 of the potential's forms on the faces. The two materials stay joined at the cell's second interface.", "lab_check": "This sort missed its lab check, of the sign of a guest's effect on adhesion. With the guest in the lowest form that counted on either face, r²SCAN (in some cases r²SCAN+rVV10) had the right sign in 12 of 13 cases where it lowers a measured adhesion, and in 6 of 11 where it raises one (3 of 11 before we found values on oxides' faces unsound, and stopped counting them). With the guest kept on the wire's face those were 9 of 13 and 9 of 11. Most of the measurements are loose, and a bare face can be far more reactive than a real one.", "doubts": ["The bare oxygen-rich face is far more reactive than a real one, and the lowest way of pairing its oxygens wasn't searched for.", "Some of these results are doubtful; see the notes after them."], "with_the_guest_on_the_face_of_the_wire": {"form": "in place of Rh, in the outermost plane of the face of Rh, which is only of adatoms", "r²SCAN": {"site_without_the_guest": {"neighbours": "3 Rh at a mean 2.45 Å"}, "guest_to_neighbours_A": {"Rh": [2.4, 2.4, 2.4]}, "largest_move_of_the_host_A": 0.04, "guest_Bader_charge_e": 0.27, "guest_Hirshfeld_moment_muB": 1.2, "change_in_work_function_eV": 0.07, "segregation_energy_eV": -0.69}, "PBEsol": {"guest_Hirshfeld_moment_muB": 0.64}, "RPBE": {"guest_Hirshfeld_moment_muB": 0.86}, "change_in_work_of_separation_eV_per_guest": {"r²SCAN": 0.45, "PBEsol": 0.06, "RPBE": 0.29}, "at_this_coverage": {"r²SCAN": {"J_m2": 0.09, "percent_of_the_clean_work": 2.2}}, "agreement": "The methods agree on the sign. In r²SCAN, PBEsol and RPBE it raises the work of this parting, which may not be the easiest. They span 0.39 eV, or 87% of the largest."}, "with_the_guest_on_the_face_of_the_other_material": "No value is given. That parting may be the easier one.", "notes_on_the_results": {"doubts": ["In r²SCAN, on the faces, the cell without the guest is magnetic, which may be an artefact.", "So its faces are metastable, and the value of a guest that disturbs them is unsure by up to about 3.2 eV.", "The clean cell has one extra Rh atom in a pocket of the oxide, which the cut leaves as a loosely bound adatom. "]}}, "structure": {"about": "The lowest form at the interface, relaxed in r²SCAN, in Å, from the guest outwards. The interface is normal to z.", "cell": [[9.406, 2.327, 0.0], [-6.718, 6.982, 0.0], [1.248, 0.172, 25.909]], "atoms": "Ni 0.00 0.00 0.00; O -0.03 1.85 -0.51; O 1.96 0.00 -0.20; O -1.99 -0.31 -0.11; O -0.36 -1.69 1.13; Rh 0.13 -0.28 -2.40; Si -1.93 -1.80 0.55; Si 2.79 -1.18 0.55; Si -0.68 3.01 0.48; Si 0.58 -1.83 2.48; O -1.83 2.30 1.36; O 2.08 -1.59 1.94; Rh -1.20 2.03 -2.33; Rh -2.50 -0.25 -2.21; Rh 1.43 2.12 -2.26; O 1.23 1.50 2.88; Rh 2.77 -0.14 -2.21; Rh -1.18 -2.57 -2.33; O 0.19 -0.73 3.59; O -2.25 -2.86 -0.63; Rh 1.50 -2.56 -2.23; O 2.80 -2.48 -0.46; O 0.48 3.57 1.45; O -2.78 -2.27 1.83; Si 1.64 2.99 2.40; Si 0.72 0.69 4.19; O -3.19 0.55 2.91; Si -3.13 2.04 2.29; O 4.25 -0.61 0.97; O 3.03 2.90 1.57; O 0.41 -3.30 3.07; Rh -1.22 0.51 -4.47; O -4.64 0.67 -0.53; Rh 1.49 0.53 -4.47; Rh 0.16 -1.85 -4.42; Rh -3.90 1.98 -2.21; O -0.49 1.46 4.94; O -4.45 2.32 1.42; Rh 4.14 -2.54 -2.03; Rh 0.11 2.86 -4.46; Rh -2.56 -1.81 -4.45; Rh 2.84 -1.81 -4.36; O 1.94 0.51 5.23; O -3.10 3.07 3.52; Si 5.15 -0.41 2.30; O 1.72 3.92 3.71; Si -3.98 -0.35 4.02; Rh -5.26 -0.25 -2.22; O 4.65 0.76 3.28; Si -5.55 1.52 0.54; Rh -2.58 2.84 -4.34; O -1.58 -3.03 4.73; Si -0.39 -4.00 4.28; Rh -3.90 0.50 -4.41; Rh 2.81 2.84 -4.37; O -2.93 -0.87 5.13; Rh 5.55 -0.20 -2.22; Rh 4.17 0.52 -4.32; O 3.11 -1.77 4.86; Rh -1.23 -4.16 -4.42; O 5.60 -2.79 -0.53; O 5.15 -1.80 3.13; Si -2.04 -1.98 5.87; Si 4.30 -2.64 4.22; Si 2.72 -0.69 5.99; Si -0.68 2.62 6.07; Rh 0.13 1.31 -6.61; O -0.80 -1.26 6.61; O -1.43 3.87 5.40; Rh -1.21 -1.03 -6.61; Rh 1.49 -1.01 -6.63; O -6.56 2.47 -0.28; O -5.15 0.47 4.77; Rh -2.57 1.31 -6.59; Rh 5.47 -1.81 -4.41; O 0.78 3.08 6.54; Rh 2.83 1.31 -6.61; Rh -6.63 2.12 -2.24; Rh -5.25 2.83 -4.40; Rh 0.14 -3.35 -6.61; O 1.75 -1.34 7.09; Rh -1.22 3.64 -6.60; Rh 6.83 -2.57 -2.31; Rh 1.48 3.63 -6.60; Rh -3.91 -1.02 -6.58; O -1.48 2.10 7.37; Rh 4.16 -1.03 -6.57; Rh -2.56 -3.35 -6.63; O -3.87 1.74 6.61; O 4.03 -0.20 6.79; Rh 2.81 -3.34 -6.59; Si 0.31 -1.38 7.79; Si -5.34 1.42 6.06; Rh -5.25 1.31 -6.61; Si -2.96 1.78 7.94; Si 1.71 3.26 7.84; O -6.12 2.74 5.54; Rh 0.13 -0.25 -8.80; O 0.14 -0.10 8.82; O 0.26 -2.71 8.67; Rh -1.22 2.08 -8.79; Rh -2.56 -0.24 -8.80; Rh 1.47 2.09 -8.81; Rh 2.83 -0.24 -8.80; Rh -1.22 -2.58 -8.81; O -2.84 0.39 8.81; Rh 1.47 -2.57 -8.81; O 1.51 2.07 8.94; Si 5.21 -0.70 7.79; O -6.17 0.78 7.28; O 6.57 -0.50 6.96; Rh -3.90 2.09 -8.80; Rh 4.16 -2.57 -8.80; O 5.05 -2.14 8.48; O -3.68 2.84 8.97; Rh -5.24 -0.24 -8.80; Rh -1.31 -0.08 10.29; Rh 5.50 -0.24 -8.80; O 5.28 0.38 9.04; Rh 1.35 -0.13 10.55; Rh 0.08 2.27 10.54; Rh 0.02 -2.45 10.59; Rh -1.21 0.53 -10.98; Rh 1.47 0.53 -11.01; Rh 0.12 -1.80 -10.99; Rh 2.73 2.25 10.57; Rh -2.70 -2.40 10.56; Rh 2.74 -2.38 10.57; Rh -6.59 2.08 -8.81; Rh -2.61 2.34 10.67; Rh -4.01 -0.01 10.55; Rh 4.01 -0.06 10.59; Rh 0.14 2.86 -10.99; Rh 6.84 -2.57 -8.81; Rh -2.56 -1.78 -11.03; Rh 2.81 -1.79 -11.00; Rh -2.56 2.86 -11.01; Rh -3.90 0.53 -11.01; Rh 4.16 0.53 -10.98; Rh -1.21 -4.13 -11.00; Rh 5.39 -2.37 10.46; Rh -5.30 2.27 10.56; O 8.07 -2.36 8.60; Rh 5.50 -1.80 -11.01; Rh -5.25 2.86 -11.00; Rh 0.00 -0.83 12.69; Rh -1.29 1.50 12.68; Rh -6.59 0.53 -11.03; Rh 1.38 1.49 12.76; Rh 2.71 -0.83 12.67; Rh -2.64 -0.82 12.70; Rh -1.34 -3.15 12.69; Rh 1.36 -3.15 12.75; Rh 0.03 3.83 12.68; Rh 4.08 1.51 12.69; Rh -3.99 1.48 12.74; Rh 8.08 -2.36 10.55; Rh 2.72 3.84 12.68; Rh 4.08 -3.14 12.75; Rh 5.40 -0.83 12.75"}, "run_times": ["relaxations with the learned potential PET-MAD, which propose the guest's sites, 3 runs (108 to 160 atoms): 131 to 968 s each on 16 vCPUs (AMD EPYC, Intel Xeon).", "r²SCAN relaxation (108 atoms): 141 s on 8 vCPUs (AMD EPYC).", "r²SCAN relaxation, 10 runs (108 to 161 atoms): 208 to 2,857 s each on 16 vCPUs (AMD EPYC, AMD EPYC 9755, Intel Xeon).", "r²SCAN single point, with a search for lower electronic states, in the DFT code, 4 runs (108 to 160 atoms): 40 to 138 s each on one H100.", "r²SCAN single point, with a search for lower electronic states, in the DFT code (108 atoms): 482 s on 16 vCPUs (AMD EPYC).", "PBEsol stresses of the perfect crystal, for its lattice, in the DFT code (1 atoms): 6 s on 16 vCPUs (AMD EPYC).", "PBEsol single point, with a search for lower electronic states, in the DFT code (108 atoms): 256 s on 16 vCPUs (AMD EPYC).", "PBEsol single point, with a search for lower electronic states, in the DFT code, 3 runs (108 to 160 atoms): 26 to 40 s each on one H200.", "RPBE stresses of the perfect crystal, for its lattice, in the DFT code (1 atoms): 5 s on 16 vCPUs (AMD EPYC).", "RPBE single point, with a search for lower electronic states, in the DFT code (108 atoms): 732 s on 16 vCPUs (AMD EPYC).", "RPBE single point, with a search for lower electronic states, in the DFT code, 5 runs (108 to 160 atoms): 22 to 65 s each on one H100.", "r²SCAN relaxation, 6 runs (160 atoms): 17 to 64 s each on one H100.", "r²SCAN single point, with a search for lower electronic states, in the DFT code, 7 runs (160 atoms): 39 to 61 s each on one H200.", "PBEsol single point, with a search for lower electronic states, in the DFT code, 2 runs (160 atoms): 31 to 45 s each on one H100.", "r²SCAN relaxation (160 atoms): 48 s on one H200.", "r²SCAN relaxation (160 atoms): 716 s on 32 vCPUs (Intel Xeon)."]}